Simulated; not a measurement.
{"formula": "RbAg3Br6", "space_group": "P1", "property": "electric field gradients and quadrupole couplings", "method": {"name": "r²SCAN+rVV10", "program": "dft", "known_error": "In our tests on 74 crystals, 83 quadrupole couplings of various elements lay typically 10% from the measured ones, and within 25% four times in five, though small ones can be far off."}, "notes": ["The gradients are for atoms at rest. Vzz is the tensor's principal value of largest size. A coupling is the size of eQVzz/h, for the isotope's tabulated quadrupole moment Q (Stone, IAEA, INDC(NDS)-0833, 2021). A site's number counts its element's sites in the structure's order."], "caution": "Some of these results are doubtful; see the notes after them.", "values": {"sites": {"Rb": {"Vzz_1e21_V_per_m2": -1.55, "asymmetry": 0.38, "isotope": "87Rb", "quadrupole_coupling_size_MHz": 5.02, "highest_NQR_line_MHz": 2.57}, "Ag1": {"Vzz_1e21_V_per_m2": 3.48, "asymmetry": 0.3}, "Ag2": {"Vzz_1e21_V_per_m2": -6.44, "asymmetry": 0.61}, "Ag3": {"Vzz_1e21_V_per_m2": 2.9, "asymmetry": 0.34}, "Br1": {"Vzz_1e21_V_per_m2": 40.7, "asymmetry": 0.16, "Vzz_axis": "at 13° to its shortest bond (to Ag)", "isotope": "79Br", "quadrupole_coupling_size_MHz": 304, "highest_NQR_line_MHz": 153}, "Br2": {"Vzz_1e21_V_per_m2": 38.2, "asymmetry": 0.25, "Vzz_axis": "towards a neighbouring Ag", "isotope": "79Br", "quadrupole_coupling_size_MHz": 285, "highest_NQR_line_MHz": 144}, "Br3": {"Vzz_1e21_V_per_m2": 34.2, "asymmetry": 0.52, "Vzz_axis": "towards a neighbouring Ag", "isotope": "79Br", "quadrupole_coupling_size_MHz": 255, "highest_NQR_line_MHz": 133}, "Br4": {"Vzz_1e21_V_per_m2": 27.8, "asymmetry": 0.66, "Vzz_axis": "towards a neighbouring Ag", "isotope": "79Br", "quadrupole_coupling_size_MHz": 207, "highest_NQR_line_MHz": 111}, "Br5": {"Vzz_1e21_V_per_m2": 58.8, "asymmetry": 0.03, "Vzz_axis": "towards a neighbouring Ag", "isotope": "79Br", "quadrupole_coupling_size_MHz": 439, "highest_NQR_line_MHz": 219}, "Br6": {"Vzz_1e21_V_per_m2": 27.3, "asymmetry": 0.9, "Vzz_axis": "towards a neighbouring Ag", "isotope": "79Br", "quadrupole_coupling_size_MHz": 204, "highest_NQR_line_MHz": 115}}}, "structure": {"cell": {"a": 7.225, "b": 7.201, "c": 7.291, "alpha": 62.05, "beta": 64.69, "gamma": 66.12}, "sites": [["Rb", "1a", 0, 0, 0], ["Ag", "1a", 0.2987, 0.1968, 0.2591], ["Ag", "1a", 0.425, 0.445, 0.6654], ["Ag", "1a", 0.7915, 0.7043, 0.7377], ["Br", "1a", -0.0412, 1.0351, 0.4777], ["Br", "1a", 0.0245, 0.5381, 0.9878], ["Br", "1a", 0.1584, 0.4138, 0.5096], ["Br", "1a", 0.4804, 0.0258, 0.9572], ["Br", "1a", 0.5748, 0.4317, 0.0392], ["Br", "1a", 0.5762, 0.7898, 0.4884]], "relaxed_in": "r²SCAN+rVV10", "starting_structure": "a calculated one from the Alexandria database"}, "ground_state": {"method": "r²SCAN+rVV10", "program": "dft", "energy_above_hull_meV_per_atom": 47, "magnetic_order": "none"}, "notes_on_the_results": {"notes": ["By Löwdin's projections, Br1's p orbital along the axis of Vzz holds 1.63 electrons, and the two across it 1.94 each on average; Br2's p orbital along the axis of Vzz holds 1.63 electrons, and the two across it 1.93 each on average; Br5's p orbital along the axis of Vzz holds 1.51 electrons, and the two across it 1.96 each on average. These counts move charge from anions to cations, so they compare only between sites with like neighbours, and to about 0.03 electron. In our tests such counts followed large changes of a gradient, but not always those of about 10%.", "At Rb, Ag1, Ag2 and Ag3, a coarser mesh of k-points may change the gradient by up to a quarter, or by 0.04 × 10²¹ V/m² where it is small.", "Where the asymmetry is near 1, Vzz's sign and axis say little.", "The remaining notes are on the crystal's structure and ground state.", "The crystal's relaxation moved far from the starting structure.", "The ground state's bands, in r²SCAN+rVV10, touch or overlap only slightly, and that functional can close a real gap."]}, "run_times": {"this_property": ["r²SCAN+rVV10 single point with electric field gradients, 2 runs (10 atoms): 62 s (9×9×9 k-mesh) and 2.5 min (1,452 k-points) on 16 vCPUs (Intel Xeon).", "r²SCAN+rVV10 single point (10 atoms, 7×7×7 k-mesh): 79 s on 16 vCPUs (Intel Xeon).", "Together these used 77 vCPU-minutes."]}}